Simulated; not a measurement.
{"formula": "MgMnPt6", "space_group": "P4/mmm", "property": "phonon-limited electrical resistivity", "method": {"name": "Harmonic phonons and their coupling to each spin's electrons by linear response in PBEsol, without spin–orbit coupling, and then the Boltzmann equation with the spins held in the ground state's order, whose result our own script scales to the converged plasma energies", "program": "dft", "known_error": "It leaves out magnons and disorder of the spins, and in our tests it gave 0.24 to 0.79 times the measured resistivities of seven magnets that are ordered at 300 K, and Fe's current a polarisation of 21%, against 77% measured in a film (arXiv:2412.20531)."}, "notes": ["The mesh of phonons stands for a supercell 12 Å wide.", "The resistivity that is given without an axis is the inverse of the conductivity's mean over directions, any mean free path is a mean too, and each plasma energy a root mean square.", "Magnons and disorder of the spins are left out. They add to the resistivity and mix the two spins' currents, the more so the nearer the ordering temperature is, which isn't calculated here. Spin–orbit coupling, which mixes the spins, is left out too, and may matter with Pt.", "A magnet's phonons are interpolated plainly, with no correction from the mesh for the Fermi surface, which can put λ a fifth or more off.", "These numbers are for spins that are held in order, which can itself make directions differ. If the real crystal orders only below 300 K, or not at all, then at 300 K its current isn't polarised, and any disordered moments may scatter more than the phonons do.", "It's in PBEsol since we don't run r²SCAN's linear response on magnets.", "The remaining notes are on the crystal's structure and ground state.", "r²SCAN can give a metal moments that are too large, or that the real one lacks, and can choose the wrong order."], "caution": "Some of these results are doubtful; see the notes after them.", "structure": {"cell": {"a": 3.916, "c": 7.847}, "sites": [["Mg", "1a", 0, 0, 0], ["Mn", "1b", 0, 0, 0.5], ["Pt", "1c", 0.5, 0.5, 0], ["Pt", "1d", 0.5, 0.5, 0.5], ["Pt", "4i", 0, 0.5, 0.2521]], "relaxed_in": "r²SCAN", "starting_structure": "a calculated one from the Alexandria database"}, "values": {"resistivity_300K_microohm_cm": 14, "resistivity_by_axis_300K_microohm_cm": {"a": 13, "c": 16}, "current_weighted_mean_free_path_300K_nm": 7.8, "currents_spin_polarisation_towards_the_majority_percent": 7, "largest_size_of_that_polarisation_along_any_direction_percent": 15, "carriers_by_spin": {"majority": {"plasma_energy_eV": 3.8, "states_at_fermi_level_per_eV_per_atom": 0.45, "electron_phonon_coupling_lambda": 0.34, "transport_electron_phonon_coupling": 0.34}, "minority": {"plasma_energy_eV": 3.6, "states_at_fermi_level_per_eV_per_atom": 0.33, "electron_phonon_coupling_lambda": 0.34, "transport_electron_phonon_coupling": 0.34}}}, "ground_state": {"method": "r²SCAN", "program": "dft", "energy_above_hull_meV_per_atom": 0, "magnetic_order": "ferromagnetic"}, "notes_on_the_results": {"notes": ["The values aren't for the structure given, but for the one to which it relaxes again in PBEsol, where its volume is 2.3% smaller. The moments within its atoms' spheres are 12% below the ground state's, and its net moment is 3.88 μB per formula unit, against the ground state's 4.35.", "The current is shared between the spins by Ziman's formula, as if only phonons scattered, and no collision flipped a spin. Its polarisation is then +7% in the mean over directions, and runs from +3% to +15% with the direction.", "Any mean free path isn't scaled to the converged plasma energies, and its convergence wasn't checked. With an eighth of the points on the mesh for the Fermi surface, the resistivity differs by up to 1%. For any spin that carries much of the current, the full mesh's density of states is within 3% of the converged one. The phonons' own mesh wasn't refined. At q = (0.5, 0, 0), q = (0.5, 0, 0.5), q = (0.5, 0.5, 0) and q = (0.5, 0.5, 0.5) in the reciprocal axes of the cell that is given, where a distortion would double the primitive cell, the phonons are merely interpolated, so an instability there could be missed."]}, "run_times": {"this_property": ["PBEsol single point, 2 runs (8 atoms, spin-polarised): 15 s (64 k-points) and 28 s (810 k-points) on 4 vCPUs (Intel Xeon).", "PBEsol relaxation (8 atoms, 294 k-points, spin-polarised, 5 steps): 11 s on 4 vCPUs (Intel Xeon).", "PBEsol DFPT electron–phonon coupling with its ground state and Boltzmann resistivity (8 atoms, 486 k-points, 18-point q-mesh, 9,216-point fine k- and q-mesh, spin-polarised): 36 min on 60 vCPUs (Intel Xeon).", "Together these used 36 vCPU-hours."]}}